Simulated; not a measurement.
{"formula": "Ba3Sn2P4", "space_group": "P2_1/c", "property": "surface energy and band edges", "of": {"face": "(0 1 0)", "terminations": ["BaP, with P at 0.40 Å beneath it as cut", "Sn, with BaP at 1.10 Å beneath it as cut"]}, "method": {"name": "r²SCAN+rVV10 on a slab", "program": "dft"}, "notes": ["The cut breaks 10.6 Ba–P (3.26 to 3.47 Å), 1.8 Sn–P (2.61 Å) and 1.8 Sn–Sn (2.81 Å) bonds per nm², for the two new faces together.", "The slab's two sides differ, so its energy and stress are their means, and any pair of numbers is in the order of the terminations.", "The slab is bare and stoichiometric. A learned potential (PET-OMat) chose its cut.", "The values leave out spin–orbit coupling."], "caution": "Some of these results are doubtful; see the notes after them.", "values": {"mean_surface_energy_J_per_m2": null, "ionisation_energy_eV": null, "electron_affinity_eV": null}, "structure": {"cell": {"a": 7.915, "b": 19.515, "c": 7.745, "beta": 112.54}, "sites": [["Ba", "4e", 0.2082, 0.1823, 0.0068], ["Ba", "4e", 0.2604, 0.0664, 0.5129], ["Ba", "4e", 0.2633, 0.5597, 0.5092], ["Sn", "4e", 0.2098, 0.6217, 0.0214], ["Sn", "4e", 0.3158, 0.7421, 0.8919], ["P", "4e", 0.0014, 0.553, 0.7528], ["P", "4e", 0.0425, 0.682, 0.2125], ["P", "4e", 0.4933, 0.5647, 0.243], ["P", "4e", 0.4905, 0.2028, 0.7919]], "relaxed_in": "r²SCAN+rVV10", "starting_structure": "a calculated one from the Materials Project", "slab": {"atoms": 72, "thickness_A": 39.0, "surface_cell": {"a": 7.75, "b": 7.92, "gamma": 112.5}}}, "ground_state": {"method": "r²SCAN+rVV10", "program": "dft", "energy_above_hull_meV_per_atom": 0, "magnetic_order": "none"}, "notes_on_the_results": {"notes": ["As cut, the slab has an electric field inside, from a polar cut or from charge that passes between its sides, and it wasn't relaxed. Another termination of this face needn't have one. Such a field tilts a slab's levels, and makes its energy depend on its thickness. So its figures are unreliable, and none is given as a value.", "The remaining notes are on the crystal's structure and ground state.", "At its size, the gap in r²SCAN+rVV10 is typically 20 to 40% too narrow, by our tests, and can be under half the real one."], "on_the_method": {"known_error": "None applies, since it gives no value."}}, "run_times": {"this_property": ["The learned potential PET-OMat, first guess at the structure, which DFT may not use (36 atoms): 8 s on 4 vCPUs (AMD EPYC).", "The learned potential PET-OMat, screening and relaxations of candidate slabs, 4 runs: from 72 s (at most 128 atoms, 1 face) to 7.6 min (at most 128 atoms, 13 faces) on 16 vCPUs (AMD EPYC), summing to 16 min.", "r²SCAN+rVV10 relaxation in a fixed cell, 5 runs (cell with vacuum): from 31 s (36 atoms, 9 k-points, 5 steps) to 3.0 min (108 atoms, 6 k-points, 7 steps) on 16 vCPUs (AMD EPYC), summing to 6.6 min.", "r²SCAN+rVV10 single point, 13 runs: from 14 s (36 atoms, 18 k-points) to 4.3 min (72 atoms, 49 k-points, cell with vacuum) on 16 vCPUs (AMD EPYC), summing to 14 min.", "r²SCAN+rVV10 single point with band energies, 4 runs: from 11 s (36 atoms, 10 k-points, bands at 1 k-point) to 4.0 min (108 atoms, 8 k-points, bands at 10 k-points, cell with vacuum) on 16 vCPUs (AMD EPYC), summing to 8.2 min.", "HSE06 single point with band energies (36 atoms, 6 k-points, bands at 3 k-points): 39 s on 32 vCPUs (AMD EPYC).", "HSE06 single point, 2 runs (72 atoms, cell with vacuum): 2.6 min (2 k-points) and 4.8 min (3 k-points) on 16 vCPUs (AMD EPYC).", "Together these used 14 vCPU-hours.", "These runs were for 4 cuts of its faces together."]}}